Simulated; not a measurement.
{"formula": "Pb5Zr3Ti2O15", "space_group": "Cm", "property": "refractive index and optical absorption", "method": {"name": "r²SCAN by independent particles, moved to HSE06's gap, without excitons, local fields, phonons or spin–orbit coupling", "program": "dft", "known_error": "In our tests on 54 crystals with direct gaps over 1.2 eV, it missed the refractive index measured below the gap by 3% on average, while Abbe numbers were about a quarter too high, and absorption near the edge was often only half the measured."}, "notes": ["If p, d or f levels of Pb form a band edge, spin–orbit coupling mixes them, which can shrink the spread between polarisations.", "The onsets share the error of HSE06's gap. In our tests on 25 oxides of early transition metals to which it gave 2 to 4 eV, HSE06 missed the measured gap, mostly an edge of absorption, by 0.4 eV on average, and was usually too wide.", "Coordinates of k are in the reciprocal axes of the conventional cell.", "The remaining notes are on the crystal's structure and ground state.", "In a wide-gap oxide of Ti, V, Nb, Ta, Mo or W, the gap in r²SCAN is typically 0 to 15% below the measured edge of absorption, by our tests.", "With spin–orbit coupling a gap in r²SCAN is usually too narrow, so it needn't be nearer the real one than the gap without."], "caution": "Some of these results are doubtful; see the notes after them.", "structure": {"cell": {"a": 17.286, "b": 5.779, "c": 7.194, "beta": 105.52}, "sites": [["Pb", "2a", 0, 0, 0], ["Pb", "2a", 0.1833, 0, 0.8013], ["Pb", "2a", 0.3999, 0, 0.6043], ["Pb", "2a", 0.5895, 0, 0.4035], ["Pb", "2a", 0.7812, 0, 0.1879], ["Zr", "2a", 0.3885, 0, 0.0543], ["Zr", "2a", 0.7892, 0, 0.6551], ["Zr", "2a", 0.9903, 0, 0.454], ["Ti", "2a", 0.1926, 0, 0.2646], ["Ti", "2a", 0.5919, 0, 0.8634], ["O", "2a", 0.0918, 0, 0.3165], ["O", "2a", 0.2809, 0, 0.1229], ["O", "2a", 0.4908, 0, 0.9157], ["O", "2a", 0.6837, 0, 0.729], ["O", "2a", 0.8813, 0, 0.5072], ["O", "4b", 0.0426, 0.2635, 0.6335], ["O", "4b", 0.1386, 0.2482, 0.021], ["O", "4b", 0.236, 0.2525, 0.4132], ["O", "4b", 0.3436, 0.2383, 0.8215], ["O", "4b", 0.4469, 0.2581, 0.2245]], "relaxed_in": "r²SCAN", "starting_structure": "a calculated one from the Materials Project"}, "values": {"refractive_index_at_long_wavelengths": 2.36, "electronic_permittivity": 5.55, "refractive_index_at_589_nm": 2.44, "refractive_index_at_589_nm_by_polarisation": {"at 6° from c": 2.39, "nearly perpendicular to the bc plane": 2.47, "along b": 2.47}, "birefringence_at_long_wavelengths": 0.067, "birefringence_at_589_nm": 0.081, "abbe_number": 21, "onset_of_direct_absorption_at_1_per_μm_eV": 3.95, "onset_above_band_gap_eV": 0.09, "onset_of_direct_absorption_at_10_per_μm_eV": 4.5, "direct_absorption_at_589_nm_per_μm": 0, "efficiency_of_an_ideal_solar_cell_0.5_μm_thick_by_direct_absorption_percent": 0.1}, "measured": ["Measured on PbZr0.6Ti0.4O3 (alloy, R3m): refractive index 2.45 (film, at 800 nm, ellipsometry)."], "ground_state": {"method": "r²SCAN", "program": "dft", "energy_above_hull_meV_per_atom": 33, "magnetic_order": "none"}, "notes_on_the_results": {"notes": ["Every transition is moved up by 0.72 eV, which makes the least direct gap 3.86 eV, as in HSE06. That is also its band gap.", "The transition across r²SCAN's least direct gap, at the zone-boundary point k = (0, 0, 0.5), is allowed: its Kane energy 2|p|²/m is 1.32 eV, as a mean over polarisations.", "Some polarisation reaches 1 per μm at 3.87 eV, and at 4.06 eV all of them do, a spread of 0.19 eV. The first polarisation lies at 24° from a and the last at 44° from c, 85° apart.", "Up to 11 eV, the mean ε₂, smoothed, has a peak of 9.5 at 6.9 eV.", "Spin–orbit coupling, which is left out, narrows the least direct gap by 0.24 eV, and may move the onsets by as much."]}, "run_times": {"this_property": ["HSE06 single point with band energies (25 atoms, 16 k-points, bands at 6 k-points): 37 s on 16 vCPUs (AMD EPYC).", "r²SCAN single point with independent-particle optics (25 atoms, 60 k-points, 100 empty bands): 20 min on 4 vCPUs (AMD EPYC).", "r²SCAN single point with independent-particle optics (25 atoms, 60 k-points, 1 k-point for the optics, 65 empty bands): 24 s on 16 vCPUs (AMD EPYC).", "Together these used 97 vCPU-minutes."]}}